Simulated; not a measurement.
{"series": "CH3CH2OH* → CH2CH2OH* + H* on Mo(110)", "what_changes": "the layer that covers the face", "about": "These values are gathered from the members' own records, and the series may have further members that aren't given here. A pair of members is compared in the methods that have both. The methods disagree on it if two put it in opposite orders, each by more than any stated margin, and it's otherwise too close to tell if one is within that margin. Signs are counted likewise. A percentage is null where the mean size is within the margin. Agreement between methods doesn't show that they're right.", "quantities": [{"quantity": "the top above the free molecule, in eV", "methods_and_checks": ["Plane-wave PAW DFT. rev-vdW-DF2 made the structures and vibrations, from starts that learned potentials proposed, and r²SCAN+rVV10, optB88-vdW and RPBE are single points on those structures. optB88-vdW is close kin to rev-vdW-DF2, so their agreement shows little. RPBE has no dispersion, so it binds large fragments too weakly, to the slab and to each other. A star marks what is adsorbed. Energies are electronic, with no zero-point energy unless they say so. PET-MAD ran with D3 dispersion. A covered cell keeps its whole layer, and no barrier to getting through that is counted. Against 15 barriers of small molecules on Ru, Rh, Ir and NiAl, derived from measurements (three are those of functionals that match molecular beams, one of them RPBE), the mean absolute error was 0.41 eV (46% of the mean size) in rev-vdW-DF2, 0.50 (55%) in r²SCAN+rVV10, 0.35 (39%) in optB88-vdW and 0.16 (18%) in RPBE. On average rev-vdW-DF2 put the 7 from the gas 0.56 eV (77%) too low, the 5 splittings on the surface 0.29 eV (31%) too low and the 3 recombinations 0.28 eV (22%) too high. In rev-vdW-DF2, 29 differences between them of over 0.2 eV (0.87 on average) were 58% off, and 86% had the right sign. So rev-vdW-DF2 missed our pass mark (0.2 eV and 25%, with differences under 50% off and 85% right in sign). RPBE met it. Trends between faces are barely tested. No measured case had a halogen, a precursor or a large ligand, or was on Mo or a silicide. That check is of clean faces. Among spectators only two values were checked, water's binding among O on Ru and CO's barrier to burning among O on Rh (with 0.44 of a layer, against the measured 0.5), and the mean absolute error was 0.18 eV (20% of the mean size) in rev-vdW-DF2, 0.33 (37%) in r²SCAN+rVV10, 0.18 (21%) in optB88-vdW and 0.27 (30%) in RPBE. These are too few for a pass."], "members": [{"member": "none", "rev-vdW-DF2": -0.29, "r²SCAN+rVV10": -0.44, "optB88-vdW": -0.25, "RPBE": 0.78}, {"member": "PhMe*, 2 in the cell, or 1.1 a nm² (PhMe is toluene, C7H8)", "note": "Its own record lists doubts.", "rev-vdW-DF2": -0.11, "r²SCAN+rVV10": -0.21, "optB88-vdW": -0.1, "RPBE": 0.9}, {"member": "C6H6*, 3 in the cell, or 1.7 a nm² (C6H6 is benzene, C6H6)", "note": "Its own record lists doubts.", "rev-vdW-DF2": -0.07, "optB88-vdW": -0.05, "RPBE": 1.05}, {"member": "PhEt*, 3 in the cell, or 1.7 a nm² (PhEt is ethylbenzene, C8H10)", "note": "Its own record lists doubts.", "rev-vdW-DF2": -0.03, "r²SCAN+rVV10": -0.12, "optB88-vdW": -0.03, "RPBE": 1.18}, {"member": "CH2CHCHCH2*, 2 in the cell, or 1.8 a nm²", "note": "Its own record lists doubts. ", "rev-vdW-DF2": -0.05, "r²SCAN+rVV10": -0.17, "optB88-vdW": -0.03, "RPBE": 1.08}, {"member": "(Cp)*, 4 in the cell, or 2.3 a nm² (Cp is cyclopentadienyl, C5H5)", "note": "Its own record lists doubts.", "rev-vdW-DF2": 0.04, "r²SCAN+rVV10": -0.04, "optB88-vdW": 0.02, "RPBE": 1.39}, {"member": "(EtCp)*, 4 in the cell, or 2.3 a nm² (EtCp is ethylcyclopentadienyl, C7H9)", "rev-vdW-DF2": 0.34, "optB88-vdW": 0.33, "RPBE": 1.77}, {"member": "acac*, 4 in the cell, or 2.3 a nm² (acac is acetylacetonate, C5H7O2)", "note": "Its own record lists doubts. ", "rev-vdW-DF2": -0.11, "r²SCAN+rVV10": -0.26, "optB88-vdW": -0.07, "RPBE": 1.38}, {"member": "CH2CHCH2*, 3 in the cell, or 2.7 a nm²", "note": "Its own record lists doubts.", "rev-vdW-DF2": 0.02, "r²SCAN+rVV10": -0.1, "optB88-vdW": 0.0, "RPBE": 1.18}, {"member": "(CH3)3CN*, 5 in the cell, or 2.9 a nm²", "rev-vdW-DF2": 0.38, "r²SCAN+rVV10": 0.25, "optB88-vdW": 0.36, "RPBE": 1.95}, {"member": "PF3*, 4 in the cell, or 3.6 a nm²", "note": "Its own record lists doubts.", "rev-vdW-DF2": -0.63, "r²SCAN+rVV10": -0.73, "optB88-vdW": -0.63, "RPBE": 0.69}, {"member": "N(CH3)2*, 5 in the cell, or 4.5 a nm²", "note": "Its own record lists doubts. ", "rev-vdW-DF2": 0.66, "r²SCAN+rVV10": 0.63, "optB88-vdW": 0.56, "RPBE": 1.73}, {"member": "Br*, 6 in the cell, or 5.3 a nm²", "note": "Its own record lists doubts.", "rev-vdW-DF2": 0.22, "r²SCAN+rVV10": 0.12, "optB88-vdW": 0.24, "RPBE": 1.49}, {"member": "I*, 6 in the cell, or 5.3 a nm²", "note": "Its own record lists doubts.", "rev-vdW-DF2": 0.37, "r²SCAN+rVV10": 0.23, "optB88-vdW": 0.39, "RPBE": 1.84}, {"member": "Cl*, 10 in the cell, or 8.9 a nm²", "note": "Its own record lists doubts. ", "rev-vdW-DF2": 1.49, "r²SCAN+rVV10": 1.38, "optB88-vdW": 1.55, "RPBE": 2.82}, {"member": "CO*, 12 in the cell, or 10.7 a nm²", "note": "Its own record lists doubts.", "rev-vdW-DF2": 0.65, "r²SCAN+rVV10": 0.35, "optB88-vdW": 0.85, "RPBE": 2.91}, {"member": "F*, 12 in the cell, or 10.7 a nm²", "note": "Its own record lists doubts. ", "rev-vdW-DF2": -0.33, "r²SCAN+rVV10": -0.43, "optB88-vdW": -0.31}, {"member": "O*, 12 in the cell, or 10.7 a nm²", "note": "Its own record lists doubts. ", "r²SCAN+rVV10": -0.29, "optB88-vdW": -0.11, "RPBE": 1.09}]}]}